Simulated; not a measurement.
{"formula": "Ta2O5", "space_group": "C2/c", "property": "point defect", "of": {"defect": "Ti on Ta's site"}, "method": {"name": "HSE06 supercell at one k-point, with the atoms relaxed from where r²SCAN left them after a search in PBEsol, and corrected for its size, with r²SCAN's changes of energy in a larger supercell of 168 atoms", "program": "VASP 6.6.1, with our DFT code for the band gap and the permittivities, and pydefect 0.10.1 for the correction", "known_error": "Only two deep acceptors' levels were checked, which were 0.06 and 0.13 eV deeper than measured; it binds localised holes less deeply than our study in r²SCAN, by up to 2 eV in the widest gaps; those tests had no larger supercell and no relaxation in the hybrid."}, "notes": ["Charges from +1 to −2 were calculated, in a supercell of 70 atoms whose images lie 9.7 Å apart. There, at one mean-value k-point, away from Γ, VASP relaxed 28 defect structures with PBEsol, and then, with r²SCAN, the best at each charge that the defect held. A relaxation stops, often at its first step in the second functional, once it is predicted to gain under 4 meV more in the first or 8 meV in the second, and that gain is counted. One that runs out of steps may have up to 50 meV left. The size correction (after Kumagai and Oba) uses a static permittivity of 20 to 47 by axis.", "Where Ti has a partly filled d or f shell, its levels are less sure, since its starting structures and spins are r²SCAN's, and a hybrid too can misplace such a shell.", "This Ti has no valence electron left to give once the defect's charge is −1, so at +1 the further holes are on the host's atoms, some of which may have formed a new bond. Only the nearest neighbours are listed, so longer bonds may be left out.", "In such a compound of Ta, HSE06's gap may be too wide as well as too narrow, and the levels' depths err with it.", "The remaining notes are on the crystal's structure and ground state.", "In a wide-gap oxide of Ti, V, Nb, Ta, Mo or W, the gap in r²SCAN is typically 0 to 15% below the measured edge of absorption, by our tests."], "caution": "Some of these results are doubtful; see the notes after them.", "structure": {"cell": {"a": 12.82, "b": 4.867, "c": 5.534, "beta": 103.83}, "sites": [["Ta", "8f", 0.1403, 0.2463, 0.2653], ["O", "4e", 0, 0.1032, 0.25], ["O", "8f", 0.1103, 0.4452, 0.975], ["O", "8f", 0.2049, 0.0707, 0.6276]], "relaxed_in": "r²SCAN", "starting_structure": "a calculated one from the Open Quantum Materials Database"}, "values": {"host_band_gap_eV": 4.7, "stable_charges": null, "transition_levels": [{"charges": "+1/-1", "above_valence_band_eV": null, "below_conduction_band_eV": null}, {"charges": "-1/-2", "above_valence_band_eV": 4.21, "below_conduction_band_eV": 0.49}]}, "ground_state": {"method": "r²SCAN", "program": "our DFT code", "energy_above_hull_meV_per_atom": 0, "magnetic_order": "none"}, "notes_on_the_results": {"notes": ["VASP then relaxed the perfect cell and five of the defect's structures in HSE06, on the same lattice. The perfect cell's atoms moved by up to 0.04 Å, which gained 0.08 eV, and the defect's structures were given the same moves beforehand. The valence-band top is the perfect cell's highest level, moved by r²SCAN's step from its k-point to the true top. The gap of 4.70 eV is HSE06's by our DFT code on r²SCAN's structure, plus the 0.01 eV by which relaxing widened it at the cell's k-point. These values leave out spin–orbit coupling, which narrows the ground state's gap by 0.04 eV.", "The study in r²SCAN has these doubts. At a charge of +1, but for the move of the valence-band top to HSE06's, holes are bound hardly more deeply than in the perfect crystal, if at all, and may lie on the host. So that charge isn't counted. The charge 0 misses being stable by 0.14 eV. But its hole is taken to move with the valence-band top from r²SCAN to HSE06, which adds 0.72 eV, while those at +1 aren't, in much the same structure. So it may be stable, and its energy and levels aren't settled. Whether a charge more positive than 0 is stable isn't known, since that turns on an energy that this method can't give. The hybrid started only from its structures, so a level beside a charge of +1 isn't settled here either.", "With r²SCAN, VASP also relaxed the states that are stable or nearly so in a larger supercell, of 168 atoms whose images lie 12.8 Å apart, and corrected them likewise. That changed their energies by +0.05 eV at +1, −0.01 eV at 0, +0.03 eV at −1 and +0.10 eV at −2. HSE06 wasn't run in that cell, and its energies at those charges are given the same changes.", "As the Fermi level rises through the gap, the defect's charge seems to go from +1 to −1, then −2. (+1/−1) isn't settled, and came out 1.07 eV above the valence-band top and 3.63 eV below the conduction-band bottom. It takes more than one electron at once (negative U), and there the charge 0 lies 0.25 eV higher. (−1/−2) lies 4.21 eV above the valence-band top and 0.49 eV below the conduction-band bottom.", "Counting from the valence-band top, the study from r²SCAN's energies, in HSE06's gap of 4.69 eV on r²SCAN's structure, has (+1/−1) at 0.95 eV; (−1/−2) at 4.38 eV. Not all of that study's levels are settled.", "At a charge of −1, it has 6 O at 1.77 to 2.18 Å, where Ta had 6 O at 1.83 to 2.15 Å. At a charge of −2, with one unpaired electron and 84% of the atoms' spin on one Ti, it has 6 O at 1.87 to 2.17 Å, where Ta had 6 O at 1.83 to 2.15 Å. At a charge of +1, it has 6 O at 1.78 to 2.28 Å, where Ta had 6 O at 1.83 to 2.15 Å, and one O atom has moved 0.7 Å off its site.", "The defect's own relaxation in HSE06 gained 0.02 eV at +1, 0.02 eV at 0, 0.01 eV at −1 and 0.09 eV at −2.", "The following capture's numbers are only for information, and aren't settled, since one of its two states isn't counted as stable. At a charge of 0 the defect can capture an electron from the conduction-band bottom, which frees 3.88 eV. The atoms then move, by 3.5 amu^½ Å in mass-weighted distance, and give 1.49 eV to phonons, so the emission peaks at 2.39 eV. Of that relaxation, 0.36 eV is the correction for the cell's size, mostly for the ions' polarisation beyond it. The motion and its forces are only those within the cell. By the forces that set off that motion, the phonons' mean energy is 55 meV, and so the Huang–Rhys factor is 27. That makes the band 0.68 eV wide at half its height in the cold, and 0.76 eV at 300 K. The two states' parabolas cross 0.96 eV up, which is the classical barrier to capture without light. Any error in HSE06's gap passes into these energies. This capture is at the level (0/−1), 0.82 eV above the valence-band top and 3.88 eV below the conduction-band bottom. That isn't among the levels above, since the state at a charge of 0 misses being stable by 0.25 eV where it comes nearest. In that state, with one unpaired electron and 72% of the atoms' spin on one O, it has 5 O at 1.77 to 2.16 Å, where Ta had 6 O at 1.83 to 2.15 Å."]}, "run_times": {"this_property": ["Our DFT code, r²SCAN single point (14 atoms, 60 k-points): 4 s on 4 vCPUs (AMD EPYC).", "Our DFT code, HSE06 single point with band energies (14 atoms, 36 k-points, bands at 7 k-points): 61 s on 16 vCPUs (AMD EPYC).", "Our DFT code, r²SCAN single point with band energies (14 atoms, 120 k-points, bands at 4 k-points): 8 s on 4 vCPUs (AMD EPYC).", "Our DFT code, r²SCAN DFPT Γ-point phonons, permittivity and Born charges with their ground state (14 atoms, 60 k-points, 60-point k-mesh for the density and further k-points of its own for the field's response): 23 s on 16 vCPUs (AMD EPYC).", "pydefect, finite-size charge corrections, 45 runs: 1 to 4 s each on 4 vCPUs (AMD EPYC), summing to 1.7 min.", "Its runs, timed or not, include those on the perfect crystal, and the semilocal search for the defect's structures."]}}